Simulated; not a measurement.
{"property": "capture of carriers at a defect's level", "host": "crystalline InGaZnO₄, with Ga and Zn ordered in rows", "formula": "InGaZnO4", "space_group": "P2/m", "defect": "a vacancy of O next to an interstitial H", "symbol": "v_O–H_i", "level": "(+3/+2)", "lies_on": "site 2 of O's 4 kinds (1 Ga and 3 In at a mean 2.15 Å in the crystal)", "series": ["Capture at the levels of v_O–H_i in crystalline InGaZnO₄, with Ga and Zn ordered in rows", "Capture at the (+3/+2) level of v_O in crystalline InGaZnO₄, with Ga and Zn ordered in rows, alone and with a neighbouring defect", "Capture at the (+3/+2) level of H_i in crystalline InGaZnO₄, with Ga and Zn ordered in rows, alone and with a neighbouring defect"], "method": "Every value is calculated by DFT, and not measured, in our plane-wave PAW DFT code. Each is under its method's name: the screened hybrid HSE06; DD-r²SCAN, which is r²SCAN with a share of 1/ε∞ = 0.247 of unscreened exact exchange; the middle-range hybrid HISS; or plain r²SCAN, whose gap is too narrow. The cell has 168 sites, on r²SCAN's lattice, with one mean-value k-point and smooth cutoffs centred on 510 eV (HSE06 and HISS) and 540 eV (DD-r²SCAN and r²SCAN). Each charge's start came from a search of many sites, shapes and spins in r²SCAN and HSE06, on an earlier build. HSE06 relaxed those starts. To find two states that a downhill path joins, one charge's structure is then given the other charge and relaxed. Each method relaxed both states at those spins, and followed each along the line through the minima, with closed shells kept unpolarised. Lower electronic states were searched for at both minima's structures, and not at the other points. The points take a looser SCF tolerance than the default, which moved a test's energy by under 0.2 meV. Where the carrier leaves its orbital on the defect, the difference of the two curves is extended as a straight line. Levels have Kumagai and Oba's correction (Phys. Rev. B 89, 195205), and count from that method's own band edges. The ions beyond the cell are added, as a second vibration that a point charge displaces, to the relaxation energies, Huang–Rhys factors, light, barriers and cross-sections. Cross-sections follow Alkauskas, Yan and Van de Walle (Phys. Rev. B 90, 075202), on each method's anharmonic curves. All take HSE06's electron–phonon coupling with the bands within 26 meV of the edge, uncorrected for the cell's charge, and a point charge's Sommerfeld factor at HSE06's harmonic mean mass. That analysis is by our own code. There is no spin–orbit coupling, dispersion term, vibrational entropy or narrowing of the gap by vibrations.", "lab_check": {"result": "This kind missed most of the marks that were set before it was compared with measurements. Only its levels passed. The figures are HSE06's, mostly for Si, Ge and GaN, and no gate oxide or silicon nitride was checked.", "levels": "Passed in HSE06 and DD-r²SCAN, and missed in the other two. 55 of 57 were found, and missed by 0.13 eV on average (10% of the gap), and by up to 0.67. DD-r²SCAN's missed by 0.13, HISS's by 0.18 and r²SCAN's by 0.28. Differences within a host missed by 0.14 eV, which is 90% of their mean size, though those over 0.2 eV had the right sign in 93% of pairs. The only three in oxides (Ga₂O₃ and ZnO) were all about 0.4 eV too shallow (34 to 71% of their depth). HSE06's gaps of GaN and AlN are 8% too narrow, and the other hybrids' 5 to 16% too wide. Oxides' gaps may be further off.", "relaxation_energies": "Missed. 20 were too large by 0.17 eV on average (53% of the measured mean), as an offset and not a factor, and the other hybrids' were larger still. In GaN about 0.07 eV of that comes from how the measured ones are defined. Changes within a host were good to 28%, and those over 0.1 eV had the right sign in 96% of pairs. Ten phonon energies were 37% too low, largely as they leave out the ions beyond the cell.", "light": "Missed. All 16 energies were too low, by 0.45 eV on average (17%; DD-r²SCAN's missed by 12% and HISS's by 11%) and by up to 1.3 in ZnO, though changes over 0.2 eV within a host all had the right sign. Ten widths in GaN were within 11% on average, but their order was unreliable.", "cross_sections": "Missed badly. 30 of 44 got a value. The 16 that release under three times their relaxation energy were off by a median factor of 10, and by up to 10⁵. The other 14 were off by a median factor of about 6,000, and by up to 10¹⁰ or more, nearly all too low, as were all 7 at attractive centres.", "barriers": "Missed. The cross-sections' own had a value for only 11, which missed by 0.02 eV on average, or as much as their size. Of the 16 classical barriers on the curves, 8 were under 0.1 eV, and the rest were 0.12 to 2.3 eV. So a high barrier or a small cross-section here doesn't show that the real capture is slow."}, "known_error": "A random sample, of 69 levels of 25 defects, was repeated in HSE06 in a cell about twice as large, at one k-point. In gaps over 2 eV the levels moved by 0.3% of the gap on average, the relaxation energies by 1.5% of their mean and the barriers by 5% of theirs. In narrower gaps those were 1.3%, 7% and 27%, the last mostly in a few cases. Cross-sections typically moved under twofold, but at worst by over 10⁵ (in Ge). By the later, fuller set of those repeats, about one in nine distances between the minima, and one in seven Huang–Rhys factors, moved by 10% or more. Searching 26 crossings in all coordinates changed their barriers by about 20% of their mean, and lowered 5 by over 0.1 eV. In a small cell, VASP's HSE06 repeated 172 sums of the two relaxation energies to 0.3% of their mean in the wider gaps, and to 0.5% in the narrower. In one more it ended in another electronic state, and was 55% higher. A barrier that rests on an extended curve is rough. Searching 61 defects again, with three times the random moves, found a lower state at 7 of their 183 stable charges (4%).", "definitions": "Q is the mass-weighted distance along the straight line from the higher charge's minimum (x = 0) to the lower's (x = 1). A charge's relaxation energy is its energy at the other's structure above its own minimum. Its phonon energy is from the cell's curvature along Q about that minimum, and its Huang–Rhys factor counts the phonons in its relaxation. A barrier on the curves is the least classical energy at which the two states meet, with the carrier at its band's edge. Tunnelling or a crossing off the line can make a real activation energy far lower, and a repulsive centre's field adds to it. Marcus's is (released − λ)²/4λ, for the mean relaxation energy λ, where the two are within twofold. A capture is inverted if it releases more than the final charge's relaxation energy. Light's energies are vertical ones, between the level and that band's edge. They're given where they lie in the gap and both charges keep the carrier on the defect, and don't show that it glows. A width is at half height, for a Gaussian. It takes one vibration along the line for all those in the cell, and so is narrower than they would give wherever soft and stiff ones both take part. A cross-section is for direct capture by many phonons alone, into one final structure, and is the coefficient over √(3kT/m), with the density-of-states mass. It leaves out capture through excited or hydrogen-like states, other vibrations, Auger capture and light, so a real one can be far larger. The carrier is taken to be in its band, though many oxides trap holes by themselves. A host's atom between the sites, with an empty site beside it, has sometimes just swung aside by about 1 Å, with its bonds whole. A small v is a vacancy.", "notes_with_values_in_HSE06_unless_they_name_another_method": ["Some of these results are doubtful; see the notes after them."], "band_gap_eV": {"HSE06": 3.02, "DD-r²SCAN": 4.08, "HISS": 4.04, "r²SCAN": 1.79}, "level_above_valence_band_eV": {"HSE06": 2.62, "DD-r²SCAN": 3.23, "HISS": 3.35, "r²SCAN": 1.57}, "distance_between_the_minima_u½Å": {"HSE06": 3.6, "DD-r²SCAN": 3.77, "HISS": 3.83, "r²SCAN": 3.34}, "longest_move_of_an_atom_Å": {"HSE06": 0.26, "DD-r²SCAN": 0.2, "HISS": 0.2, "r²SCAN": 0.18}, "part_of_each_relaxation_energy_from_ions_beyond_the_cell_eV": 0.26, "states": [{"charge": 3, "net_spin_μB": 0, "structure_in_HSE06": "One H lies between the sites, with 1 O at 0.97 Å. A 4-fold site of O is empty, 2.02 Å from the H. Of the host's other atoms, these have drawn together: In–O from 3.38 to 2.33 Å.", "relaxation_energy_eV": {"HSE06": 0.91, "DD-r²SCAN": 1.03, "HISS": 1.1, "r²SCAN": 0.78}, "phonon_energy_meV": {"HSE06": 21, "DD-r²SCAN": 21, "HISS": 22, "r²SCAN": 20}, "Huang_Rhys_factor": {"HSE06": 35.0, "DD-r²SCAN": 40.0, "HISS": 42.0, "r²SCAN": 30.0}}, {"charge": 2, "net_spin_μB": 1, "structure_in_HSE06": "One H lies between the sites, with 1 O at 0.97 Å. A 4-fold site of O is empty, 1.94 Å from the H. Of the host's other atoms, these have drawn together: In–O from 3.38 to 2.40 Å.", "relaxation_is_a_rough_one_from_an_extended_curve_in": "HSE06, DD-r²SCAN, HISS and r²SCAN", "relaxation_energy_eV": {"HSE06": 0.69, "DD-r²SCAN": 0.85, "HISS": 0.91, "r²SCAN": 0.58}, "phonon_energy_meV": {"HSE06": 18, "DD-r²SCAN": 20, "HISS": 20, "r²SCAN": 16}, "Huang_Rhys_factor": {"HSE06": 28.0, "DD-r²SCAN": 34.0, "HISS": 35.0, "r²SCAN": 23.0}}], "electron_capture": {"reaction": "v_O–H_i(+3) + e⁻ → v_O–H_i(+2)", "centre": "attractive", "energy_released_eV": {"HSE06": 0.4, "DD-r²SCAN": 0.86, "HISS": 0.7, "r²SCAN": 0.22}, "barrier_rests_on_an_extended_curve_in": "HSE06, DD-r²SCAN, HISS and r²SCAN", "barrier_on_the_curves_eV": {"HSE06": 0.03, "DD-r²SCAN": 0.0, "HISS": 0.01, "r²SCAN": 0.06}, "Marcus's_barrier_eV": {"HSE06": 0.05, "DD-r²SCAN": 0.0, "HISS": 0.02, "r²SCAN": 0.08}, "absorbed_light_that_frees_the_carrier_eV": {"HSE06": 1.31, "DD-r²SCAN": 1.89, "HISS": 1.8, "r²SCAN": 1.01}, "doubts_on_the_cross_section": "A value over 1.7e-13 cm² passes what s-wave scattering allows at 300 K, so it only shows that the capture is very fast.", "direct_multiphonon_cross_section_at_300_K_cm²": {"HSE06": 4.9e-12, "HISS": 1.1e-11, "r²SCAN": 1.7e-12}, "its_range_among_the_hybrids_in_decades": 0.4, "in_HSE06": {"coupling_eV_per_u½Å": 0.21, "coupling_taken_at": "v_O–H_i(+2)", "Sommerfeld_factor_at_300_K": 21.0, "coefficient_at_300_K_cm³_per_s": 0.00011, "cross_section_cm²": {"150 K": 7.8e-12, "450 K": 3.6e-12}, "its_activation_energy_near_300_K_eV": -0.02}}, "hole_capture": {"reaction": "v_O–H_i(+2) + h⁺ → v_O–H_i(+3)", "centre": "repulsive", "energy_released_eV": {"HSE06": 2.62, "DD-r²SCAN": 3.23, "HISS": 3.35, "r²SCAN": 1.57}, "Marcus's_barrier_eV": {"HSE06": 1.03, "DD-r²SCAN": 1.39, "HISS": 1.36, "r²SCAN": 0.29}, "emitted_light_eV": {"HSE06": 1.71, "DD-r²SCAN": 2.2, "HISS": 2.24, "r²SCAN": 0.78}, "its_width_at_0_K_eV": {"HSE06": 0.43, "DD-r²SCAN": 0.45, "HISS": 0.46, "r²SCAN": 0.41}, "doubts_on_the_cross_section": "The coupling along the line is very weak, as it is where symmetry forbids it, so other vibrations, or a band just past the edge, may carry the capture. A point charge overstates the repulsion of so heavy or weakly screened a carrier.", "direct_multiphonon_cross_section_at_300_K_cm²": {"HSE06": "under 1e-24", "HISS": "under 1e-24", "r²SCAN": "under 1e-24"}, "in_HSE06": {"coupling_eV_per_u½Å": 0.0022, "coupling_taken_at": "v_O–H_i(+2)", "Sommerfeld_factor_at_300_K": 1.3e-06}}, "agreement_between_methods": {"the_level_lies": {"in the gap's upper half": "HSE06, DD-r²SCAN, HISS and r²SCAN"}, "the_lower_barrier_on_the_curves_is": {"the electron's": "HSE06, DD-r²SCAN, HISS and r²SCAN"}, "the_electron's_capture_is": {"not inverted": "HSE06, HISS and r²SCAN", "inverted": "DD-r²SCAN"}, "the_hole's_capture_is": {"inverted": "HSE06, DD-r²SCAN, HISS and r²SCAN"}, "range_of_λ_among_the_hybrids_as_percent_of_its_mean": 22}, "atoms_in_HSE06": {"orbital_that_takes_the_carrier": "By Löwdin's projections at x = 0.5 and one k-point, which can make like atoms differ, it has 12% on In1 (mostly p), 11% on In2 (mostly p) and 5% on In3 (mostly p), and 14% on the half of the atoms that is furthest from the defect.", "bonds_and_near_distances_that_change_most_Å_from_+3_to_+2": ["In2–In1 3.601 → 3.363", "Ga1–In2 4.176 → 3.950", "Ga1–In1 4.140 → 3.920", "In1–O11 2.093 → 2.159", "In3–O10 2.331 → 2.396", "O12–In2 2.097 → 2.160", "Zn1–O9 2.279 → 2.341", "Ga2–O14 2.097 → 2.155", "O13–Zn3 2.337 → 2.279"], "shortest_distances_between_a_vacancy's_neighbours_Å": ["In–In 3.60 → 3.36 (3.30 in the perfect crystal)", "In–In 3.68 → 3.54 (3.32 in the perfect crystal)", "In–In 3.71 → 3.56 (3.32 in the perfect crystal)", "Ga–In 4.14 → 3.92 (3.61 in the perfect crystal)", "Ga–In 4.18 → 3.95 (3.61 in the perfect crystal)", "In–Ga 4.56 → 4.49 (3.63 in the perfect crystal)"], "columns": "atom | place at x = 0, in Å from the defect's middle | move to x = 1, in Å | moments at x = 0 and 1, in μB | Bader charges likewise", "nearest_atoms": ["H1 | 0.85 0.37 -0.40 | -0.19 0.17 0.01 | 0.00 0.02 | 0.60 0.59", "O1 | 0.64 0.48 -1.34 | -0.01 0.01 -0.02 | 0.00 0.02 | -1.30 -1.30", "O2 | 2.38 -0.26 0.59 | 0.04 -0.02 0.03 | 0.00 0.01 | -1.31 -1.31", "Zn1 | 2.60 -0.42 -1.43 | -0.05 0.01 0.06 | 0.00 0.00 | 1.36 1.36", "Ga1 | -0.92 -0.41 -1.91 | -0.03 -0.01 0.06 | 0.00 0.06 | 1.96 1.92", "O3 | 0.87 2.44 0.65 | -0.01 -0.02 -0.03 | 0.00 0.01 | -1.30 -1.31", "Zn2 | 0.81 2.59 -1.35 | 0.00 0.02 -0.04 | 0.00 0.00 | 1.36 1.36", "In1 | -2.67 0.66 1.69 | 0.11 -0.08 -0.11 | 0.00 0.17 | 1.94 1.73", "In2 | -0.88 -2.47 1.73 | -0.01 0.13 -0.12 | 0.00 0.16 | 1.94 1.75", "In3 | 0.99 0.72 2.08 | -0.04 -0.04 -0.02 | 0.00 0.06 | 1.94 1.88", "O4 | -0.82 -2.18 -1.54 | -0.01 -0.04 -0.09 | 0.00 0.02 | -1.33 -1.34", "O5 | -2.40 0.57 -1.56 | -0.05 0.01 -0.09 | 0.00 0.02 | -1.33 -1.34", "O6 | 0.70 -1.33 2.47 | 0.05 -0.04 0.07 | 0.00 0.05 | -1.29 -1.29", "O7 | -0.93 1.48 2.48 | 0.01 0.06 0.06 | 0.00 0.05 | -1.29 -1.29", "O8 | -2.47 -1.29 2.59 | -0.06 -0.04 0.07 | 0.00 0.06 | -1.31 -1.32", "O9 | 2.31 -0.35 -3.69 | -0.01 0.00 -0.01 | 0.00 0.00 | -1.33 -1.33", "O10 | 0.93 0.66 4.42 | -0.01 -0.01 0.05 | 0.00 0.00 | -1.34 -1.35", "O11 | -4.25 1.59 2.69 | 0.09 -0.05 -0.04 | 0.00 0.00 | -1.33 -1.33", "O12 | -0.87 -4.33 2.70 | 0.00 0.10 -0.04 | 0.00 0.00 | -1.32 -1.33", "O13 | -2.56 0.55 4.74 | 0.01 -0.01 0.06 | 0.00 0.00 | -1.34 -1.34", "Ga2 | -4.19 1.55 4.63 | 0.03 -0.01 -0.04 | 0.00 0.00 | 2.00 1.99", "Zn3 | -2.46 0.59 7.07 | 0.00 0.01 0.01 | 0.00 0.00 | 1.36 1.36", "O14 | -4.18 1.50 6.73 | -0.01 0.01 0.02 | 0.00 0.00 | -1.34 -1.34"]}, "curves_in_HSE06": {"columns": "x | Q in u½Å | the cell's energy in eV above its own minimum, of v_O–H_i(+3) | of v_O–H_i(+2). Brackets mark a point that the curve leaves out, as one charge's electrons are changing their state there or before it, and a dash one that wasn't obtained.", "points": ["-1.88 | -6.77 | 2.600 | (3.007)", "-1.40 | -5.02 | 1.406 | (1.831)", "-0.93 | -3.35 | 0.610 | (1.039)", "-0.46 | -1.66 | 0.146 | (0.549)", "0.00 | 0.00 | 0.000 | (0.292)", "0.25 | 0.90 | 0.041 | (0.191)", "0.50 | 1.80 | 0.164 | 0.099", "0.75 | 2.70 | 0.367 | 0.028", "1.00 | 3.60 | 0.651 | 0.000", "1.57 | 5.66 | 1.626 | 0.199", "1.97 | 7.09 | 2.585 | 0.626", "2.41 | 8.67 | 3.905 | 1.413", "2.87 | 10.31 | 5.548 | 2.601"]}, "repeats": {"HSE06_in_84_sites_at_one_k_point": {"note": "A relaxation energy is a rough one, from an extended curve.", "level_above_valence_band_eV": 2.46, "distance_u½Å": 3.36, "relaxation_energies_eV": [0.96, 0.8], "barriers_eV": {"electron": 0.02, "hole": 0.56}}}, "host_crystal": {"primitive_cell_Å": ["6.6346 0.0248 0.0275", "-1.6479 2.8543 0.0000", "1.6985 0.9806 8.6074"], "supercell_matrix": [[-2, -3, 1], [0, 3, -1], [-1, -3, -1]], "nearest_image_Å": 13.2, "means_over_directions_in_r²SCAN": {"optical_permittivity": 4.05, "static_permittivity": 11.9, "mean_longitudinal_optical_phonon_meV": 70}, "masses_of_one_band_and_valley_in_HSE06": {"electron": {"density_of_states": 0.25, "harmonic_mean": 0.25}, "hole": {"density_of_states": 2.1, "harmonic_mean": 1.7}}}, "notes_on_the_results": {"notes_with_values_in_HSE06_unless_they_name_another_method": ["This v_O–H_i(+2) lies 0.03 eV above the lowest that was found at that charge, which lies on site 4 of O's 4 kinds (3 In and 1 Zn at a mean 2.12 Å in the crystal). The level between the two charges' lowest states, which needs a change of site, is at 2.59 eV from the valence band's edge.", "v_O–H_i(+2) is never the lowest charge (a negative U), by at least 0.73 eV: +3 and +1 are equal at 1.86 eV from the valence band's edge, though their lowest states and its own aren't all on one kind of site.", "In the search for starts this pair at +3 and +2 lay above its separated parts at every Fermi level, so there it isn't bound, and would last only while they can't move.", "In HSE06, DD-r²SCAN and HISS the charge correction of v_O–H_i(+3) is large or fits poorly, so the level is less sure.", "In DD-r²SCAN an atom ended over 0.25 Å from its start, so the values are for another structure than HSE06's."]}, "run_times": ["HSE06 relaxation and search for lower electronic states in our DFT code, 3 runs (168 atoms): 23 to 35 s each on one H200.", "HSE06 in our DFT code: both charges' relaxations, the points of both curves, and the searches for lower electronic states, 2 runs (84 to 168 atoms): 86 to 215 s each on one H200.", "HSE06 relaxation of the perfect supercell, and band edges in the primitive cell, in our DFT code, 2 runs (84 to 168 atoms): 17 to 20 s each on one H200.", "HSE06 electron–phonon couplings with the band edges in our DFT code (168 atoms): 94 s on one H200.", "DD-r²SCAN in our DFT code: both charges' relaxations, the points of both curves, and the searches for lower electronic states (168 atoms): 252 s on one H200.", "DD-r²SCAN relaxation of the perfect supercell, and band edges in the primitive cell, in our DFT code (168 atoms): 27 s on one H200.", "HISS in our DFT code: both charges' relaxations, the points of both curves, and the searches for lower electronic states (168 atoms): 232 s on one H200.", "HISS relaxation of the perfect supercell, and band edges in the primitive cell, in our DFT code (168 atoms): 41 s on one H200.", "r²SCAN in our DFT code: both charges' relaxations, the points of both curves, and the searches for lower electronic states (168 atoms): 783 s on 32 vCPUs (AMD EPYC).", "r²SCAN relaxation of the perfect supercell, and band edges in the primitive cell, in our DFT code (168 atoms): 18 s on 32 vCPUs (AMD EPYC)."]}